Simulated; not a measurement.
{"formula": "RbSeO2Cl", "space_group": "P2_1/m", "property": "band gap", "method": {"name": "HSE06, without phonons or spin–orbit coupling, but for the values that name the coupling", "program": "dft", "known_error": "In our tests on 150 semiconductors to which it gave 1 to 4 eV, HSE06 missed the measured gap by 0.3 eV on average, and was up to about 1 eV too narrow in ionic ones."}, "notes": ["Coordinates of k are in the reciprocal axes of the conventional cell."], "values": {"band_gap_eV": 3.09, "gap_type": "direct", "valence_top_at": "zone-boundary point k = (0.5, 0, −0.5)", "conduction_bottom_at": "zone-boundary point k = (0.5, 0, −0.5)", "least_direct_gap_eV": 3.09, "band_gap_with_spin_orbit_eV": 3.09}, "structure": {"cell": {"a": 5.248, "b": 5.949, "c": 7.841, "beta": 99.43}, "sites": [["Rb", "2e", 0.2047, 0.25, 0.3238], ["Se", "2e", 0.3135, 0.25, 0.8006], ["Cl", "2e", 0.8002, 0.25, 0.8989], ["O", "4f", 0.2857, 0.0285, 0.675]], "relaxed_in": "r²SCAN", "starting_structure": "a calculated one from the Open Quantum Materials Database"}, "ground_state": {"method": "r²SCAN", "program": "dft", "energy_above_hull_meV_per_atom": 10, "band_gap_eV": 2.36, "magnetic_order": "none"}, "notes_on_the_results": {"notes": ["Spin–orbit coupling doesn't change the gap in r²SCAN on this structure, and so is taken not to change HSE06's."]}, "run_times": {"this_property": ["HSE06 single point with band energies (10 atoms, 40 k-points, bands at 6 k-points): 9 s on 16 vCPUs (AMD EPYC).", "r²SCAN+SOC single point with band energies (10 atoms, 40 k-points, with a search for the band edges over many further k-points): 6 s on 16 vCPUs (AMD EPYC).", "Together these used 4.0 vCPU-minutes.", "Of these, the runs added for a study of the band edges with spin–orbit coupling (methods run: r²SCAN+SOC) used 96 vCPU-seconds.", "A calculation may also rest on runs that weren't added for it."]}}